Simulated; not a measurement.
{"material": "Tl(0001) on MoN(10−11) (δ-MoN structure)", "family": "metal films on conducting carbides and nitrides", "design": {"metal": "Tl(0001)", "substrate": "MoN(10-11)"}, "interface": "Tl(0001) on MoN(10−11) (δ-MoN structure)", "metal_structure": "hcp", "model": "A clean film on a clean face, at 0 K. It is strained to a common cell with at least six of its atoms to a layer, and never to a smaller one or a multiple of that, even where the two lattices match, so it usually meets the face at many different sites. The work of adhesion is the work to part them, or twice the metal's surface energy if that is less. The contact angle follows from it by the Young–Dupré equation.", "method": "r²SCAN+rVV10 with PAW at 450 eV, in the DFT code. The learned potential PET-MAD searched for the face's reconstruction and the film's placing, and DFT relaxed the lowest that it found, with the ceramic's lower half held and the film's outer layers rigid. There is no dipole correction. Each material's crystal and surface energy, and an insulator's band edges, were calculated once beforehand, and aren't among this design's timed runs.", "check_against_measurements": {"summary": "The work of adhesion was compared with published wetting, mostly read at second hand (Samsonov 1980, Xiao 1996, Nicholas 1998, Frage 2002, and others). Nearly all is of liquid drops, whose works were divided by 0.78, the median ratio of the liquids' measured tensions to the calculated surface energies. Only six pairs on these crystals were scored, too few for a verdict. Changes between Ag, Cu, Co and Ni on TiN were 0.89 J/m² off, against 1.68 for predicting none. The one change of substrate was 2.7 J/m² off, against a single doubtful angle for Co on ZrN, so the least change is supported only for a change of metal. On TiN and TiC, Ag, Cu, Co and Sn came out 0.5 to 1.2 J/m² too high. Pairs that reacted in the laboratory or were disputed were left out, though some are allowed here, such as Co on TiC. The angle was not scored, and the height is unchecked. Those six are all on the rock salt structure. Two that were found later, Cu on Mo₂C and Ag on Ti₂SnC, were missed by 0.1 and 0.2 J/m². The second was calculated to wet fully, so its value is just twice silver's surface energy. The other structures are unchecked, as are films of Sb, Bi and compounds.", "properties": {"work of adhesion": {"bar": "missed, with an error in a change of 1.30 J/m² where at most 0.45 was allowed, on 4 independent changes where 8 were needed", "least_change_taken_as_resolved": "1.5 J/m²"}}}, "known_limit": "The work to part is the strained film's, while the metal's surface energy is the unstrained one. The contact angle, the cap on the work of adhesion and any interface energy therefore mix the two, and may be biased where the strain changes the film's area by over 5%, as it does in this cell. The size of that bias wasn't calculated.", "work_of_adhesion_J_per_m2": 0.94, "work_to_part_J_per_m2": 1.73, "work_to_part_before_sides_relax_J_per_m2": 1.83, "work_to_part_by_PET_MAD_J_per_m2": 1.16, "given_back_as_sides_relax_J_per_m2": {"film": 0.06, "ceramic": 0.05}, "contact_angle_degrees": 0, "metal_surface_energy_J_per_m2": 0.47, "ceramic_surface_energy_mean_of_both_faces_J_per_m2": 2.66, "first_layer_above_highest_ceramic_atom_angstrom": 2.25, "first_layer_to_nearest_ceramic_atom": {"Tl–N": {"least_angstrom": 2.67, "mean_angstrom": 3.08, "film_atoms": 13, "film_atoms_near_the_least": 6, "near_means_within_angstrom": 0.35}, "Tl–Mo": {"least_angstrom": 2.94, "mean_angstrom": 3.05, "film_atoms": 13, "film_atoms_near_the_least": 12, "near_means_within_angstrom": 0.35}}, "in_the_top_angstrom_of_a_cell_of_the_bare_face": "4 N and 4 Mo", "area_angstrom2": 128.8, "film_principal_strains": [-0.0078, -0.0529], "angle_as_laid_between_film_shortest_in_plane_bond_and_face_shortest_repeat_degrees": 31.2, "k_mesh": [5, 1, 1], "crystals": ["MoN is indexed in P63mc, with a = 5.723 Å, c = 5.630 Å, as DFT relaxed it. It started from the Crystallography Open Database's entry 1532798, which PET-MAD relaxed first."], "structure_relaxed_by_PET_MAD": {"cell_angstrom": [[-2.04, 5.347, 0.0], [-22.045, -5.347, 0.0], [0.0, 0.0, 31.884]], "elements": ["N", "N", "N", "N", "N", "N", "Mo", "Mo", "Mo", "Mo", "Mo", "Mo", "Mo", "Mo", "Mo", "Mo", "Mo", "Mo", "N", "N", "N", "N", "N", "N", "N", "N", "N", "N", "N", "N", "Mo", "Mo", "Mo", "Mo", "Mo", "Mo", "Mo", "Mo", "Mo", "Mo", "Mo", "Mo", "N", "N", "N", "N", "N", "N", "N", "N", "N", "N", "N", "N", "Mo", "Mo", "Mo", "Mo", "Mo", "Mo", "Mo", "Mo", "Mo", "Mo", "Mo", "Mo", "N", "N", "N", "N", "N", "N", "N", "N", "N", "N", "N", "N", "Mo", "Mo", "Mo", "Mo", "Mo", "Mo", "Mo", "Mo", "Mo", "Mo", "Mo", "Mo", "N", "N", "N", "N", "N", "N", "N", "N", "N", "N", "N", "N", "Mo", "Mo", "Mo", "Mo", "Mo", "Mo", "Mo", "Mo", "Mo", "Mo", "Mo", "Mo", "N", "N", "N", "N", "N", "N", "N", "N", "N", "N", "N", "N", "Mo", "Mo", "Mo", "Mo", "Mo", "Mo", "Mo", "Mo", "Mo", "Mo", "Mo", "Mo", "N", "N", "N", "N", "N", "N", "Tl", "Tl", "Tl", "Tl", "Tl", "Tl", "Tl", "Tl", "Tl", "Tl", "Tl", "Tl", "Tl", "Tl", "Tl", "Tl", "Tl", "Tl", "Tl", "Tl", "Tl", "Tl", "Tl", "Tl", "Tl", "Tl", "Tl", "Tl", "Tl", "Tl", "Tl", "Tl", "Tl", "Tl", "Tl", "Tl", "Tl", "Tl", "Tl", "Tl", "Tl", "Tl", "Tl", "Tl", "Tl", "Tl", "Tl", "Tl", "Tl", "Tl", "Tl", "Tl"], "positions_angstrom": [[-5.031, 4.206, 5.5], [-11.019, -1.142, 5.5], [-19.047, -1.142, 5.5], [-4.025, 1.526, 5.52], [-12.053, 1.526, 5.52], [-18.041, -3.822, 5.52], [-1.941, 2.321, 5.948], [-9.969, 2.321, 5.948], [-15.957, -3.026, 5.948], [-4.831, -0.323, 5.96], [-12.859, -0.323, 5.96], [-20.888, -0.323, 5.96], [-5.856, 2.369, 5.959], [-13.884, 2.369, 5.959], [-19.873, -2.978, 5.959], [-2.977, 4.99, 5.964], [-8.965, -0.358, 5.964], [-16.994, -0.358, 5.964], [-6.966, 0.403, 6.04], [-14.994, 0.403, 6.04], [-20.982, -4.945, 6.04], [-7.997, 3.076, 6.036], [-13.986, -2.271, 6.036], [-22.014, -2.271, 6.036], [-1.997, 0.79, 7.403], [-10.025, 0.79, 7.403], [-18.054, 0.79, 7.403], [-3.0, 3.429, 7.4], [-8.989, -1.918, 7.4], [-17.017, -1.918, 7.4], [-5.073, 4.184, 7.582], [-11.061, -1.164, 7.582], [-19.089, -1.164, 7.582], [-7.022, -1.127, 7.509], [-15.05, -1.127, 7.509], [-23.078, -1.127, 7.509], [-8.029, 1.51, 7.502], [-16.058, 1.51, 7.502], [-22.046, -3.837, 7.502], [-4.049, 1.525, 7.6], [-12.077, 1.525, 7.6], [-18.065, -3.823, 7.6], [-6.006, 2.297, 8.037], [-14.035, 2.297, 8.037], [-20.023, -3.05, 8.037], [-4.983, -0.368, 8.037], [-13.012, -0.368, 8.037], [-21.04, -0.368, 8.037], [-8.805, 2.761, 9.15], [-14.794, -2.587, 9.15], [-22.822, -2.587, 9.15], [-7.881, 0.061, 9.165], [-15.91, 0.061, 9.165], [-21.898, -5.287, 9.165], [-5.819, 0.828, 9.644], [-13.848, 0.828, 9.644], [-19.836, -4.519, 9.644], [-2.784, 3.406, 9.602], [-8.772, -1.941, 9.602], [-16.8, -1.941, 9.602], [-1.848, 0.952, 9.602], [-9.876, 0.952, 9.602], [-17.904, 0.952, 9.602], [-6.798, 3.532, 9.653], [-12.786, -1.815, 9.653], [-20.815, -1.815, 9.653], [-4.776, 4.304, 9.768], [-10.764, -1.044, 9.768], [-18.793, -1.044, 9.768], [-3.882, 1.582, 9.885], [-11.91, 1.582, 9.885], [-17.898, -3.766, 9.885], [-5.91, -0.732, 11.136], [-13.938, -0.731, 11.137], [-21.966, -0.731, 11.137], [-6.907, 1.963, 11.128], [-14.934, 1.963, 11.128], [-20.923, -3.385, 11.13], [-8.962, 2.674, 11.313], [-14.95, -2.674, 11.313], [-22.976, -2.671, 11.312], [-4.929, 2.779, 11.298], [-10.917, -2.569, 11.302], [-18.945, -2.568, 11.3], [-3.874, -0.012, 11.303], [-11.901, -0.012, 11.301], [-19.93, -0.012, 11.305], [-7.978, 0.056, 11.289], [-16.009, 0.057, 11.291], [-21.996, -5.292, 11.29], [-1.915, 0.803, 11.789], [-9.944, 0.802, 11.785], [-17.972, 0.802, 11.791], [-2.903, 3.488, 11.774], [-8.889, -1.861, 11.778], [-16.919, -1.859, 11.775], [-4.705, 1.274, 12.903], [-12.725, 1.27, 12.902], [-18.717, -4.072, 12.906], [-5.748, 3.927, 12.948], [-11.741, -1.417, 12.953], [-19.766, -1.42, 12.955], [-3.734, 4.683, 13.462], [-9.714, -0.66, 13.458], [-17.743, -0.657, 13.47], [-6.698, 2.014, 13.331], [-14.71, 2.003, 13.339], [-20.711, -3.342, 13.338], [-5.686, -0.611, 13.338], [-13.727, -0.597, 13.334], [-21.746, -0.6, 13.342], [-2.709, 2.045, 13.458], [-10.741, 2.037, 13.467], [-16.73, -3.31, 13.466], [-8.752, 2.784, 13.54], [-14.735, -2.561, 13.541], [-22.763, -2.557, 13.535], [-7.747, 0.108, 13.541], [-15.777, 0.111, 13.542], [-21.772, -5.242, 13.549], [-3.777, 3.158, 14.917], [-9.769, -2.194, 14.9], [-17.793, -2.192, 14.922], [-2.765, 0.477, 14.877], [-10.776, 0.484, 14.909], [-18.815, 0.48, 14.883], [-4.883, 1.227, 15.016], [-12.895, 1.169, 15.036], [-18.909, -4.126, 15.04], [-0.765, 1.241, 15.035], [-8.783, 1.243, 15.036], [-16.812, 1.256, 15.04], [-1.772, 3.92, 15.043], [-7.754, -1.43, 15.04], [-15.787, -1.441, 15.037], [-5.904, 3.838, 15.04], [-11.899, -1.442, 15.032], [-19.918, -1.503, 15.037], [-5.715, -0.652, 15.431], [-13.778, -0.665, 15.43], [-21.777, -0.657, 15.434], [-6.772, 2.007, 15.431], [-14.758, 2.026, 15.43], [-20.792, -3.336, 15.434], [-21.595, 0.978, 18.021], [-20.98, 4.281, 17.818], [-18.484, 2.147, 17.492], [-24.816, -0.267, 17.658], [-24.211, 3.028, 17.689], [-28.019, -1.459, 18.004], [-27.355, 1.838, 17.53], [-31.406, -2.804, 17.708], [-30.832, 0.478, 17.691], [-36.652, 1.33, 17.965], [-34.013, -0.75, 17.453], [-39.935, 0.093, 17.736], [-37.382, -2.009, 17.834], [-22.451, 2.903, 20.745], [-19.697, 0.789, 20.748], [-19.158, 4.018, 20.565], [-25.686, 1.625, 20.593], [-23.044, -0.402, 20.677], [-28.941, 0.529, 20.705], [-28.233, 3.745, 20.666], [-32.177, -0.728, 20.716], [-31.615, 2.585, 20.604], [-35.353, -1.946, 20.704], [-34.747, 1.319, 20.602], [-38.602, -3.311, 20.724], [-38.059, 0.056, 20.691], [-21.162, -0.327, 23.626], [-20.564, 2.963, 23.626], [-17.927, 0.907, 23.626], [-24.396, -1.561, 23.626], [-23.799, 1.729, 23.626], [-27.631, -2.796, 23.626], [-27.033, 0.495, 23.626], [-30.865, -4.029, 23.626], [-30.268, -0.739, 23.626], [-36.14, 0.084, 23.626], [-33.502, -1.973, 23.626], [-39.374, -1.15, 23.626], [-36.737, -3.207, 23.626], [-21.842, 1.455, 26.384], [-19.204, -0.602, 26.384], [-18.607, 2.689, 26.384], [-25.076, 0.221, 26.384], [-22.439, -1.836, 26.384], [-28.311, -1.013, 26.384], [-27.714, 2.278, 26.384], [-31.545, -2.247, 26.384], [-30.948, 1.044, 26.384], [-34.78, -3.481, 26.384], [-34.182, -0.19, 26.384], [-38.014, -4.715, 26.384], [-37.417, -1.424, 26.384]]}, "structure_relaxed_by_DFT": {"cell_angstrom": [[-2.04, 5.347, 0.0], [-22.045, -5.347, 0.0], [0.0, 0.0, 31.884]], "elements": ["N", "N", "N", "N", "N", "N", "Mo", "Mo", "Mo", "Mo", "Mo", "Mo", "Mo", "Mo", "Mo", "Mo", "Mo", "Mo", "N", "N", "N", "N", "N", "N", "N", "N", "N", "N", "N", "N", "Mo", "Mo", "Mo", "Mo", "Mo", "Mo", "Mo", "Mo", "Mo", "Mo", "Mo", "Mo", "N", "N", "N", "N", "N", "N", "N", "N", "N", "N", "N", "N", "Mo", "Mo", "Mo", "Mo", "Mo", "Mo", "Mo", "Mo", "Mo", "Mo", "Mo", "Mo", "N", "N", "N", "N", "N", "N", "N", "N", "N", "N", "N", "N", "Mo", "Mo", "Mo", "Mo", "Mo", "Mo", "Mo", "Mo", "Mo", "Mo", "Mo", "Mo", "N", "N", "N", "N", "N", "N", "N", "N", "N", "N", "N", "N", "Mo", "Mo", "Mo", "Mo", "Mo", "Mo", "Mo", "Mo", "Mo", "Mo", "Mo", "Mo", "N", "N", "N", "N", "N", "N", "N", "N", "N", "N", "N", "N", "Mo", "Mo", "Mo", "Mo", "Mo", "Mo", "Mo", "Mo", "Mo", "Mo", "Mo", "Mo", "N", "N", "N", "N", "N", "N", "Tl", "Tl", "Tl", "Tl", "Tl", "Tl", "Tl", "Tl", "Tl", "Tl", "Tl", "Tl", "Tl", "Tl", "Tl", "Tl", "Tl", "Tl", "Tl", "Tl", "Tl", "Tl", "Tl", "Tl", "Tl", "Tl", "Tl", "Tl", "Tl", "Tl", "Tl", "Tl", "Tl", "Tl", "Tl", "Tl", "Tl", "Tl", "Tl", "Tl", "Tl", "Tl", "Tl", "Tl", "Tl", "Tl", "Tl", "Tl", "Tl", "Tl", "Tl", "Tl"], "positions_angstrom": [[-5.031, 4.206, 5.5], [-11.019, -1.142, 5.5], [-19.047, -1.142, 5.5], [-4.025, 1.526, 5.52], [-12.053, 1.526, 5.52], [-18.041, -3.822, 5.52], [-1.941, 2.321, 5.948], [-9.969, 2.321, 5.948], [-15.957, -3.026, 5.948], [-4.831, -0.323, 5.96], [-12.859, -0.323, 5.96], [-20.888, -0.323, 5.96], [-5.856, 2.369, 5.959], [-13.884, 2.369, 5.959], [-19.873, -2.978, 5.959], [-2.977, 4.99, 5.964], [-8.965, -0.358, 5.964], [-16.994, -0.358, 5.964], [-6.966, 0.403, 6.04], [-14.994, 0.403, 6.04], [-20.982, -4.945, 6.04], [-7.997, 3.076, 6.036], [-13.986, -2.271, 6.036], [-22.014, -2.271, 6.036], [-1.997, 0.79, 7.403], [-10.025, 0.79, 7.403], [-18.054, 0.79, 7.403], [-3.0, 3.429, 7.4], [-8.989, -1.918, 7.4], [-17.017, -1.918, 7.4], [-5.073, 4.184, 7.582], [-11.061, -1.164, 7.582], [-19.089, -1.164, 7.582], [-7.022, -1.127, 7.509], [-15.05, -1.127, 7.509], [-23.078, -1.127, 7.509], [-8.029, 1.51, 7.502], [-16.058, 1.51, 7.502], [-22.046, -3.837, 7.502], [-4.049, 1.525, 7.6], [-12.077, 1.525, 7.6], [-18.065, -3.823, 7.6], [-6.006, 2.297, 8.037], [-14.035, 2.297, 8.037], [-20.023, -3.05, 8.037], [-4.983, -0.368, 8.037], [-13.012, -0.368, 8.037], [-21.04, -0.368, 8.037], [-8.805, 2.761, 9.15], [-14.794, -2.587, 9.15], [-22.822, -2.587, 9.15], [-7.881, 0.061, 9.165], [-15.91, 0.061, 9.165], [-21.898, -5.287, 9.165], [-5.819, 0.828, 9.644], [-13.848, 0.828, 9.644], [-19.836, -4.519, 9.644], [-2.784, 3.406, 9.602], [-8.772, -1.941, 9.602], [-16.8, -1.941, 9.602], [-1.848, 0.952, 9.602], [-9.876, 0.952, 9.602], [-17.904, 0.952, 9.602], [-6.798, 3.532, 9.653], [-12.786, -1.815, 9.653], [-20.815, -1.815, 9.653], [-4.776, 4.304, 9.768], [-10.764, -1.044, 9.768], [-18.793, -1.044, 9.768], [-3.882, 1.582, 9.885], [-11.91, 1.582, 9.885], [-17.898, -3.766, 9.885], [-5.905, -0.738, 11.121], [-13.937, -0.737, 11.122], [-21.965, -0.737, 11.121], [-6.89, 1.974, 11.127], [-14.915, 1.972, 11.127], [-20.903, -3.374, 11.128], [-8.921, 2.654, 11.322], [-14.902, -2.701, 11.321], [-22.932, -2.7, 11.32], [-4.932, 2.792, 11.313], [-10.92, -2.554, 11.313], [-18.948, -2.554, 11.312], [-3.876, -0.02, 11.306], [-11.903, -0.021, 11.305], [-19.933, -0.021, 11.306], [-7.953, 0.084, 11.302], [-15.988, 0.092, 11.302], [-21.974, -5.254, 11.306], [-1.906, 0.807, 11.78], [-9.931, 0.81, 11.778], [-17.962, 0.804, 11.783], [-2.86, 3.494, 11.767], [-8.851, -1.857, 11.771], [-16.878, -1.853, 11.769], [-4.711, 1.267, 12.86], [-12.725, 1.27, 12.862], [-18.722, -4.077, 12.857], [-5.758, 3.929, 12.923], [-11.757, -1.422, 12.923], [-19.771, -1.419, 12.926], [-3.699, 4.704, 13.428], [-9.688, -0.638, 13.412], [-17.701, -0.644, 13.45], [-6.682, 1.999, 13.34], [-14.697, 1.982, 13.341], [-20.691, -3.356, 13.342], [-5.693, -0.594, 13.338], [-13.725, -0.576, 13.337], [-21.749, -0.583, 13.338], [-2.667, 2.047, 13.448], [-10.695, 2.039, 13.465], [-16.692, -3.298, 13.438], [-8.722, 2.789, 13.542], [-14.705, -2.559, 13.543], [-22.733, -2.556, 13.533], [-7.732, 0.122, 13.527], [-15.757, 0.123, 13.512], [-21.751, -5.224, 13.537], [-3.774, 3.156, 14.842], [-9.767, -2.187, 14.832], [-17.791, -2.194, 14.845], [-2.748, 0.476, 14.837], [-10.778, 0.47, 14.848], [-18.806, 0.479, 14.834], [-4.866, 1.203, 14.973], [-12.899, 1.189, 15.003], [-18.885, -4.153, 14.992], [-0.756, 1.251, 15.05], [-8.777, 1.241, 15.05], [-16.808, 1.262, 15.041], [-1.768, 3.912, 15.042], [-7.758, -1.424, 15.042], [-15.772, -1.444, 15.036], [-5.892, 3.873, 14.995], [-11.875, -1.462, 14.975], [-19.909, -1.464, 14.985], [-5.697, -0.638, 15.411], [-13.733, -0.644, 15.411], [-21.758, -0.644, 15.408], [-6.712, 2.026, 15.412], [-14.737, 2.025, 15.411], [-20.725, -3.316, 15.413], [-21.679, 0.956, 17.901], [-20.948, 4.292, 17.782], [-18.437, 2.162, 17.427], [-24.935, -0.307, 17.546], [-24.292, 3.007, 17.57], [-28.102, -1.44, 17.963], [-27.356, 1.849, 17.495], [-31.42, -2.767, 17.636], [-30.85, 0.517, 17.609], [-36.583, 1.432, 17.927], [-33.924, -0.672, 17.341], [-39.889, 0.111, 17.602], [-37.321, -1.966, 17.781], [-22.418, 2.934, 20.567], [-19.702, 0.865, 20.561], [-19.114, 4.059, 20.467], [-25.616, 1.595, 20.493], [-22.993, -0.438, 20.534], [-28.879, 0.514, 20.576], [-28.152, 3.716, 20.487], [-32.102, -0.844, 20.53], [-31.517, 2.487, 20.508], [-35.331, -1.954, 20.583], [-34.646, 1.213, 20.458], [-38.588, -3.31, 20.568], [-38.016, 0.055, 20.518], [-21.072, -0.54, 23.399], [-20.475, 2.75, 23.399], [-17.838, 0.694, 23.399], [-24.307, -1.774, 23.399], [-23.71, 1.516, 23.399], [-27.541, -3.009, 23.399], [-26.944, 0.282, 23.399], [-30.776, -4.243, 23.399], [-30.179, -0.952, 23.399], [-36.051, -0.129, 23.399], [-33.413, -2.186, 23.399], [-39.285, -1.363, 23.399], [-36.648, -3.42, 23.399], [-21.752, 1.242, 26.157], [-19.115, -0.815, 26.157], [-18.518, 2.476, 26.157], [-24.987, 0.008, 26.157], [-22.35, -2.049, 26.157], [-28.221, -1.226, 26.157], [-27.624, 2.065, 26.157], [-31.456, -2.46, 26.157], [-30.859, 0.831, 26.157], [-34.69, -3.694, 26.157], [-34.093, -0.403, 26.157], [-37.925, -4.928, 26.157], [-37.328, -1.637, 26.157]]}, "work_of_adhesion_is_capped": "The calculated work to part is larger than the metal's own work of cohesion, so the work of adhesion is the latter. The work to part is the interface's, and a margin of under about 0.1 J/m² doesn't settle which would break first.", "run_times": ["search of a film's placings with PET-MAD (196 atoms): 156 s on 16 vCPUs (AMD EPYC).", "r²SCAN+rVV10 relaxation of a slab, 5 runs (52 to 196 atoms): 76 to 1,558 s each on 16 vCPUs (AMD EPYC, Intel Xeon)."]}